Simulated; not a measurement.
{"formula": "Sc3Pd2Al7", "space_group": "R-3m", "property": "orbital make-up of the electronic states", "method": {"name": "r²SCAN, with Löwdin's projections of the states", "program": "our DFT code", "known_error": "In our tests on 61 crystals, our DFT code and VASP agreed within 0.05 eV on a centre and 1 point on a share nine times in ten, but another choice of orbitals often changes a share by 10 to 60% of itself, and typically moves a centre by 0.1 eV, or by 0.3 for an early metal's d and 0.7 for a metal's p."}, "notes": ["Our DFT code projects the states on free atoms' orbitals, made orthogonal by Löwdin's method, and our own script averages over energy, so counts and shares are approximate.", "A shell's centre is the mean energy of the middle 80% of its filled states, over all its element's atoms, and its marks are the means around their 10% and 90% points. Its count includes its share of the bonds, so a formally empty shell has one too.", "Energies are from the Fermi level, and states are counted down to −12 eV, or −17 for Sc 3d and Al 3p. A shell may have gaps between its marks, so its centre is a mean and needn't be a level. Weight in a distant band can pull a mark far out, and the centre too.", "Densities of states are of both spins, and are converged to about 5%, except beside narrow peaks and in dips. Those at the Fermi level are averaged over about 0.1 eV, so beside a steep edge they take in its tail.", "The rest of the states lies in shells that aren't named, such as most elements' outer s, or in no orbital, as between the atoms. Most metals' empty p shells aren't projected on, so their neighbours' counts and shares take in part of that weight.", "The d shell of Sc is wide enough to take in part of the neighbours' states, so its weight in the filled states and at the Fermi level can be too high."], "structure": {"cell": {"a": 5.325, "c": 25.335}, "sites": [["Sc", "3a", 0, 0, 0], ["Sc", "6c", 0, 0, 0.1449], ["Pd", "6c", 0, 0, 0.3349], ["Al", "3b", 0, 0, 0.5], ["Al", "18h", 0.1638, 0.8362, 0.2522]], "relaxed_in": "r²SCAN", "starting_structure": "a calculated one from the Alexandria database"}, "values": {"filled_shells": {"Sc 3d": {"electrons_per_atom": 1.8, "centre_eV": -1.49, "lower_mark_eV": -4.8, "upper_mark_eV": -0.2}, "Pd 4d": {"electrons_per_atom": 9.4, "centre_eV": -3.91, "lower_mark_eV": -5.4, "upper_mark_eV": -2.1}, "Al 3p": {"electrons_per_atom": 2.4, "centre_eV": -3.42, "lower_mark_eV": -7.5, "upper_mark_eV": -0.7}}, "states_at_the_fermi_level_per_eV_per_atom": 0.47, "mean_states_per_eV_per_atom_in_ranges_from_the_fermi_level": {"−1.5 to 0 eV": 0.52, "−0.3 to 0 eV": 0.5, "0 to 0.3 eV": 0.48, "0 to 1.5 eV": 0.39}, "shares_at_the_fermi_level_percent": {"Sc 3d": 53, "Al 3p": 32, "Pd 4d": 5, "the rest": 11}, "states_at_the_fermi_level_per_eV_per_atom_of_its_element": {"Sc 3d": 0.99, "Pd 4d": 0.14, "Al 3p": 0.25}}, "ground_state": {"method": "r²SCAN", "program": "our DFT code", "energy_above_hull_meV_per_atom": 25, "magnetic_order": "none"}, "notes_on_the_results": {"notes": ["Within 1.5 eV of the Fermi level the density of states, per eV and atom and averaged over about 0.1 eV, is highest (0.97) at the upper end of that range. Within 1.5 eV of the Fermi level it is lowest (0.13) at +0.90 eV."]}, "run_times": {"this_property": ["Our DFT code, r²SCAN single point with density of states (12 atoms, 8×8×8 k-mesh, 15×15×15 k-mesh for the density of states): 23 s on 16 vCPUs (AMD EPYC)."]}}